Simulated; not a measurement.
{"formula": "Gd3ZrO", "space_group": "Pm-3m", "property": "optical response and colour of a metal", "method": {"name": "r²SCAN", "program": "dft", "known_error": "In our tests on 21 metals, its reflectance near 633 nm missed the measured one by 4 percentage points in the median, but by 19 to 28 in copper, TiN and AuAl₂, and in an earlier test by 38 in VN."}, "notes": ["The spectrum is that of independent particles, without local fields or spin–orbit coupling. The free electrons' damping isn't calculated, but taken as 0.1 eV. The transitions between bands are smeared by 0.1 eV, and their lifetimes, which would smooth peaks and dips, are left out.", "A reflectance is a flat surface's at normal incidence, and the colour is that of its mirror reflection in daylight. They and ε are means over polarisations. The film is free-standing and has that mean ε, and the sunlight is AM1.5G. The sphere is far smaller than the wavelength, and a value for a range is a mean over photon energy.", "The lowest plasmon is taken as the first energy at which ε₁ rises through zero with an ε₂ under 2, or under 5 if that zero is sharp. The strongest peak of energy loss can lie far higher. Over 8 eV ε₁ often grazes zero, so the plasmon can be many eV wide, and another zero could have counted. Its energy hasn't been tested against measurement.", "The remaining notes are on the crystal's structure and ground state.", "r²SCAN can give a metal moments that are too large, or that the real one lacks, and can choose the wrong order."], "caution": "Some of these results are doubtful; see the notes after them.", "structure": {"cell": {"a": 4.906}, "sites": [["Gd", "3c", 0, 0.5, 0.5], ["Zr", "1a", 0, 0, 0], ["O", "1b", 0.5, 0.5, 0.5]], "relaxed_in": "r²SCAN", "starting_structure": "a calculated one from the Alexandria database"}, "values": {"unscreened_plasma_energy_of_free_electrons_eV": 2.15, "lowest_plasmon_eV": 12.66, "interband_onset_eV": null, "reflectance_percent": {"450 nm": 52, "550 nm": 55, "633 nm": 56, "650 nm": 56}, "permittivity_at_633_nm": {"ε1": -3.0, "ε2": 18}, "interband_ε2": {"0.5 eV": 68, "0.75 eV": 41, "1 eV": 33, "1.25 eV": 31, "1.5 eV": 24, "2 eV": 18, "3 eV": 10, "5 eV": 3.9}, "plasmonic_quality_−ε1/ε2_at_633_nm": 0.16, "colour_CIELAB": {"L*": 79, "a*": 0, "b*": 2, "C*": 2}, "sunlight_absorbed_by_an_opaque_piece_percent": 42, "daylight_through_a_10_nm_film_percent": 28, "width_of_hyperbolic_range_eV": null, "absorption_of_a_small_sphere_in_water_um2_per_um3": {"400 to 700 nm": 20, "700 to 1350 nm": 5.4}, "mean_interband_ε2_from_800_to_2500_nm": 37}, "ground_state": {"method": "r²SCAN", "program": "dft", "energy_above_hull_meV_per_atom": 122, "magnetic_order": "antiferromagnetic"}, "notes_on_the_results": {"notes": ["The free electrons' plasma energy is 2.15 eV (2.3 along c, 2.1 along b and 2.1 along a). The mean ε₁ first rises through zero at 0.42 eV, but with an ε₂ of 78 that is too damped to count as a plasmon. The lowest zero that is sharp, or has little loss, is the plasmon at 12.66 eV.", "The mean ε₂ of the transitions between bands is already over 1 at 0.3 eV, the lowest energy that is looked at, so no onset is given. A clear window, in which it stays under 1 just above the plasmon, is looked for only where the plasmon lies under 5 eV.", "Between 0.5 and 5 eV, a small sphere of it in water absorbs with its most prominent peak at 4.60 eV, where its cross-section for each volume is 85 μm² per μm³ and ε is −0.89 + 4.0i for the polarisation that absorbs most. The sphere's plasmon needs ε₁ near −3.5 and a small ε₂.", "From 6.22 eV to 6.71 eV, ε₁ is negative for one polarisation and positive for another, and that is the widest of several such stretches. But to count as hyperbolic it has to be larger in size than ε₂ in both, and no such range is 0.05 eV wide. Within that stretch it comes nearest at 6.48 eV, where ε is −1.1 + 4.7i along c and 0.24 + 4.0i along a.", "These are the figures of the magnetic order that is given, and can change much with that order. The plasma energy and colour can be far off if the moments are false. Its magnetic order, with its orbitals, has less symmetry than the structure, and so adds to any difference between polarisations. Domains, or warmth, would average that part out. r²SCAN misplaces the f levels of Gd, so the transitions from or to them are unreliable.", "The order of its spins splits polarisations that the structure makes alike, so its contrast between polarisations and any hyperbolic range may owe something to that order, and aren't given as values.", "The remaining notes are on the crystal's structure and ground state.", "In its magnetic order, a distortion strains the crystal by up to 1.0% and shifts atoms by up to 0.06 Å, which is averaged out in the structure that is given."]}, "run_times": {"this_property": ["r²SCAN single point with independent-particle optics (10 atoms, 432 k-points, 149 empty bands, spin-polarised): 77 min on 16 vCPUs (AMD EPYC)."]}}